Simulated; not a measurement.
{"material": "amorphous Ge₃₂Se₂₈Te₂₁S₁₉", "nominal_atomic_percent": {"Ge": 32.0, "S": 19.0, "Se": 28.0, "Te": 21.0}, "how_its_cells_were_made": "A learned potential (a NEP) cooled 6 melts of about 100 atoms (starting temperature 1200 K) at 0.7 K/ps, under 0.3 GPa, and another, PET-MAD, annealed them. VASP, in r²SCAN+rVV10 without spin, then relaxed each glass's atoms and volume at 0 K. The melts were cooled under a load, which was chosen to bring six trial glasses near their measured densities. So fast a quench leaves more disorder than a real glass has, and the composition may really crystallise or unmix.", "cell": "Number 2 of 6. One cell's values scatter about the glass's.", "atoms_in_the_cell": {"Ge": 32, "S": 19, "Se": 28, "Te": 21}, "structure": {"method": "A learned potential's quench, last relaxed in r²SCAN+rVV10 by our DFT code.", "cubic_cell_side_angstrom": 14.531, "positions_angstrom": {"Ge": [[0.21, 6.61, 1.99], [1.93, 13.35, 11.02], [13.84, 5.97, 5.42], [3.81, 9.48, 6.15], [3.01, 6.02, 6.31], [13.0, 8.48, 10.22], [6.2, 3.87, 6.1], [4.67, 7.82, 10.4], [2.14, 4.84, 13.06], [9.84, 13.18, 12.02], [2.93, 2.26, 11.61], [1.73, 11.42, 4.19], [12.57, 5.29, 8.71], [0.91, 8.13, 11.88], [5.85, 7.08, 4.59], [5.15, 14.48, 10.19], [11.74, 1.58, 13.21], [7.78, 6.24, 11.58], [9.48, 4.45, 13.27], [7.91, 9.07, 9.67], [11.36, 1.18, 6.34], [6.57, 0.52, 7.55], [12.45, 3.4, 2.27], [10.45, 10.74, 9.58], [1.55, 12.12, 7.51], [11.42, 7.19, 2.96], [10.47, 0.08, 2.93], [6.9, 1.12, 3.91], [12.79, 1.88, 9.8], [8.31, 8.68, 2.43], [14.0, 14.03, 4.3], [8.95, 11.81, 0.07]], "S": [[9.37, 6.72, 2.25], [0.53, 7.85, 9.68], [1.78, 2.65, 13.49], [1.83, 0.92, 10.15], [10.73, 12.93, 10.01], [3.89, 6.1, 4.26], [5.89, 9.83, 9.9], [2.36, 8.04, 7.04], [7.9, 3.99, 11.75], [13.1, 6.92, 7.28], [5.87, 8.59, 6.27], [5.25, 2.5, 4.62], [4.43, 0.77, 8.21], [3.44, 9.99, 4.01], [12.36, 10.0, 8.7], [8.81, 10.42, 8.1], [0.41, 10.93, 5.97], [9.44, 6.65, 13.09], [13.26, 0.79, 11.76]], "Se": [[8.02, 6.74, 9.26], [7.36, 13.97, 9.52], [9.58, 9.53, 11.38], [9.59, 0.99, 12.4], [3.82, 11.39, 7.58], [13.46, 9.41, 12.35], [7.65, 12.54, 12.72], [5.94, 7.28, 12.49], [11.13, 12.12, 13.69], [14.21, 3.79, 9.63], [0.15, 6.07, 12.89], [4.12, 12.48, 10.92], [3.1, 4.52, 10.89], [11.41, 13.48, 4.84], [8.19, 9.59, 0.22], [11.83, 3.93, 13.15], [9.09, 3.49, 0.85], [11.57, 6.59, 10.42], [0.49, 11.99, 9.65], [7.59, 5.53, 5.1], [12.65, 7.13, 0.96], [0.18, 7.73, 4.13], [13.12, 0.27, 8.06], [11.81, 5.24, 4.34], [6.03, 8.06, 2.46], [10.95, 3.95, 7.58], [7.73, 2.61, 7.41], [5.12, 1.48, 11.99]], "Te": [[9.32, 2.22, 3.97], [1.0, 13.7, 13.46], [6.24, 0.81, 1.39], [3.15, 9.28, 12.19], [8.95, 9.6, 4.76], [2.69, 13.87, 4.21], [6.53, 3.48, 1.06], [2.5, 12.07, 0.54], [6.93, 13.56, 5.47], [4.64, 4.8, 7.89], [12.47, 0.64, 1.09], [10.32, 2.59, 9.69], [13.34, 2.14, 4.62], [1.15, 4.26, 6.01], [0.54, 4.06, 1.89], [2.18, 7.96, 0.96], [11.65, 9.41, 4.27], [3.64, 5.74, 0.43], [0.41, 10.91, 1.97], [8.8, 12.65, 2.49], [1.12, 0.05, 6.5]]}}, "density": {"method": "The volume that VASP's r²SCAN+rVV10 gave after the learned potential's quench.", "known_error": "It was about 4% under the measured density in 32 chalcogenide glasses and films.", "g_per_cm3": 4.23}, "thermal_conductivity": {"method": "Calculated by the harmonic theory of Allen and Feldman, in r²SCAN+rVV10 without spin, by our plane-wave PAW DFT code. That relaxed the cell's atoms again at its volume, to 0.003 eV/Å, and found its force constants by perturbation theory, at 300 eV and Γ. They were interpolated to 4×4×4 wavevectors, with the long-ranged forces of the Born charges. A mode's diffusivity sums its couplings to the others by the heat flux, and we gave that sum's delta function a Gaussian's standard deviation of 0.45 meV, which is four spacings of the lower half of the modes. The modes have Bose–Einstein statistics, and the structure is frozen at every temperature. Anharmonicity, the long free paths of sound waves, any electrons' heat and a film's interfaces are left out.", "known_error": "It usually reads low, and it failed its check on changes. For about 35 chalcogenide glasses and films at room temperature, it gave a median of about 0.75 of the measured value, and 0.6 to 1.15 for eight in ten. Most bulk selenides read about 0.7, as did Ge₂Sb₂Te₅, the best-measured film, while one laboratory's films and two Te-rich glasses mostly read high. It followed the changes among bulk Ge–Ga–Se glasses, but among like tellurides it did worse than assuming none. Other temperatures are unchecked, and many such glasses soften or crystallise below 600 K.", "at_300_k_w_per_m_k": 0.139, "along_x_y_and_z_at_300_k_w_per_m_k": [0.131, 0.141, 0.145], "by_temperature_w_per_m_k": {"100 K": 0.123, "150 K": 0.132, "200 K": 0.136, "250 K": 0.138, "300 K": 0.139, "400 K": 0.14, "500 K": 0.141, "600 K": 0.141}}, "dielectric_response": {"method": "Perturbation theory in r²SCAN+rVV10 by our DFT code, on one shifted k-point, with the ions' part from the harmonic modes at Γ. One soft mode can dominate that part in a cell.", "known_error": "These weren't checked against measurements, and defect levels in a quenched cell's gap can inflate them. In 99 chalcogenide cells the electronic constant was a median 6% above that of a method in VASP, and the static one 9%. In this cell, the program warned that the k-points may be too few for this response.", "electronic_dielectric_constant": 7.5, "static_dielectric_constant": 10.8, "mean_born_charges_e": {"Ge": 2.48, "S": -1.67, "Se": -1.34, "Te": -0.48}}, "run_times": ["r²SCAN+rVV10 relaxation, perturbation theory with a field and Allen–Feldman sums in our DFT code (100 atoms): 831 s on 16 vCPUs (AMD EPYC)."]}